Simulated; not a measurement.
{"formula": "TlNiInBr6", "space_group": "P312", "property": "relaxed structure and formation energy", "method": {"name": "r²SCAN+U+rVV10 (U = 2.4 eV on Ni)", "program": "our DFT code", "known_error": "On oxides and halides with a U in our tests, it missed measured formation enthalpies by 0.03 eV per atom and volumes by 2% on average. Its competing phases and elements may have used any of our builds. Put on one zero, their energies agreed within 0.13 meV per atom in nine of ten, but about one magnetic run in fifty ended in another state."}, "notes": ["A learned potential took the relaxation's first steps, and DFT finished it. No distortion of lower symmetry was looked for, except any that an order of spins or orbitals brings, so the crystal may be unstable against one.", "The values with spin–orbit coupling rest on a further run, with no atom moved and the spins started along c. All the others leave it out. In our tests on six compounds, our DFT code and VASP differed by 0.01 eV per atom on average in the coupling's effect on the formation energy.", "The hull is built from a list of measured and predicted phases of these elements, in the same method. Most of those were relaxed by a learned potential and then loosely by DFT, which in a few left the potential's cell as it was.", "The energies of the metals with a U, and of O₂, F₂ and Cl₂, each have a shift that is fitted to measured formation enthalpies.", "Our list of phases has no other structure of this formula, so none was compared.", "Its gap is called direct or indirect in the zone of the magnetic cell, which is twice as large as the crystal's primitive cell and folds its bands.", "In our tests on five chlorides and bromides, the gap in r²SCAN with a U was up to 1.5 eV too narrow.", "r²SCAN+U+rVV10 can choose the wrong magnetic order, or give one to a crystal that really has none."], "structure": {"cell": {"a": 6.767, "c": 7.184}, "sites": [["Tl", "1a", 0, 0, 0], ["Ni", "1d", "1/3", "2/3", 0.5], ["In", "1f", "2/3", "1/3", 0.5], ["Br", "6l", 0.0133, 0.3741, 0.7098]], "relaxed_in": "r²SCAN+U+rVV10 (U = 2.4 eV on Ni)", "before_relaxation": {"source": "a calculated one from the Alexandria database", "space_group": "P312", "cell": {"a": 6.869, "c": 7.386}, "sites": [["Tl", "1a", 0, 0, 0], ["Ni", "1d", "1/3", "2/3", 0.5], ["In", "1f", "2/3", "1/3", 0.5], ["Br", "6l", 0.0177, 0.3784, 0.7035]]}}, "values": {"formation_energy_eV_per_atom": -0.849, "energy_above_hull_meV_per_atom": 41, "band_gap_eV": 2.31, "gap_is_direct": false, "least_direct_gap_eV": 2.4, "density_g_per_cm3": 5.0, "volume_Å3_per_atom": 31.65, "magnetic_order": "antiferromagnetic", "kind_of_order_is_decided_in_this_method": true, "net_moment_μB_per_formula_unit": 0.0, "formation_energy_with_spin_orbit_eV_per_atom": -0.826, "band_gap_with_spin_orbit_eV": 2.24, "dimensions_of_bonding": 3, "is_polar": false, "nearest_neighbours_Å": {"Ni–Br": 2.57, "In–Br": 2.68, "Tl–Br": 3.25}, "neighbours": {"Tl": "6 Br at 3.25 Å [TlBr₆ octahedron, angles 83 to 99°]", "Ni": "6 Br at 2.57 Å [NiBr₆ octahedron, angles 86 to 96°]", "In": "6 Br at 2.68 Å [InBr₆ octahedron, angles 82 to 96°]", "Br": "1 Ni at 2.57 Å, 1 In at 2.68 Å (Ni–Br–In 96°) and 1 Tl at 3.25 Å"}, "shortest_distances_of_other_pairs_Å": {"Ni–In": 3.91}, "lowest_mixture_of_other_formulas": [{"formula": "Tl3InBr6", "space_group": "P4_2/m", "share_of_atoms": 0.37, "formation_energy_eV_per_atom": -0.996, "structure_is_by_analogy": true}, {"formula": "NiBr2", "space_group": "R-3m", "share_of_atoms": 0.333, "formation_energy_eV_per_atom": -0.666, "structure_is_from": "the Materials Project"}, {"formula": "InBr3", "space_group": "C2/m", "share_of_atoms": 0.296, "formation_energy_eV_per_atom": -1.007, "structure_is_from": "the Materials Project"}], "energy_above_that_mixture_meV_per_atom": 41}, "notes_on_the_results": {"notes": ["Through its 6 Br, Tl shares corners with 6 Ni and 6 In. Through its 6 Br, Ni shares edges with 3 In, and corners with 6 Tl. Through its 6 Br, In shares edges with 3 Ni, and corners with 6 Tl.", "The formation energy is relative to hcp Tl, Ni's fitted energy, fcc In and solid Br₂.", "Occupations of the d shells' natural orbitals, out of 1 for each spin, with U = 2.4 eV on Ni: Ni, majority 1.00 × 5 and minority 1.00 × 3, 0.19 × 2."]}, "run_times": {"relaxation_and_ground_state": ["The learned potential PET-OMat, first guess at the structure, which DFT may not use (9 atoms): 9 s on 4 vCPUs (Intel Xeon).", "Our DFT code, r²SCAN+U+rVV10 single point, 4 runs: from 15 s (9 atoms, 4×4×4 k-mesh, light settings) to 32 s (9 atoms, 4×4×4 k-mesh, spin-polarised) on 4 vCPUs (Intel Xeon), summing to 1.7 min.", "Our DFT code, r²SCAN+U+rVV10 single point, 2 runs (18 atoms, 32 k-points, spin-polarised, light settings): 14 to 22 s each on 16 vCPUs (Intel Xeon).", "Our DFT code, r²SCAN+U+rVV10 relaxation, 4 runs (spin-polarised): from 13 s (9 atoms, 150 k-points, 2 steps) to 80 s (18 atoms, 96 k-points, 2 steps) on 16 vCPUs, summing to 2.1 min.", "Our DFT code, r²SCAN+U+rVV10 single point with band energies, 4 runs (18 atoms, spin-polarised): from 12 s (12 k-points, bands at 13 k-points) to 85 s (96 k-points, bands at 30 k-points) on 16 vCPUs, summing to 2.7 min.", "Our DFT code, r²SCAN+U+rVV10+SOC single point with band energies (18 atoms, 12 k-points, bands at 13 k-points): 48 s on 16 vCPUs (Intel Xeon).", "Together these used 1.8 vCPU-hours."]}}